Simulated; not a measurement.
{"formula": "Al2SiO5", "space_group": "P-1", "property": "orbital make-up of the electronic states", "method": {"name": "r²SCAN, with Löwdin's projections of the states", "program": "our DFT code", "known_error": "In our tests on 61 crystals, our DFT code and VASP agreed within 0.05 eV on a centre and 1 point on a share nine times in ten, but another choice of orbitals often changes a share by 10 to 60% of itself, and typically moves a centre by 0.1 eV, or by 0.3 for an early metal's d and 0.7 for a metal's p."}, "notes": ["Our DFT code projects the states on free atoms' orbitals, made orthogonal by Löwdin's method, and our own script averages over energy, so counts and shares are approximate.", "A shell's centre is the mean energy of the middle 80% of its filled states, over all its element's atoms, and its marks are the means around their 10% and 90% points. Its count includes its share of the bonds, so a formally empty shell has one too.", "What a shell has below the lowest energy that is counted, as in the 2s bands of N, O and F, is left out, so its count can be short.", "Energies are from the valence-band top, and states are counted down to −12 eV. A shell may have gaps between its marks, so its centre is a mean and needn't be a level. Weight in a distant band can pull a mark far out, and the centre too.", "The shares of the highest filled and the lowest empty state are means over any states that are degenerate with them. Those within 0.3 eV can differ, since a flatter band nearby can outweigh that state.", "The remaining notes are on the crystal's structure and ground state.", "The gap in r²SCAN is typically 20 to 30% too narrow, by our tests."], "caution": "Some of these results are doubtful; see the notes after them.", "values": {"filled_shells": {"Al 3p": {"electrons_per_atom": 0.7, "centre_eV": -4.1, "lower_mark_eV": -6.4, "upper_mark_eV": -1.8}, "Si 3p": {"electrons_per_atom": 0.9, "centre_eV": -4.66, "lower_mark_eV": -6.2, "upper_mark_eV": -2.1}, "O 2p": {"electrons_per_atom": 5.2, "centre_eV": -2.84, "lower_mark_eV": -6.1, "upper_mark_eV": -0.7}}, "shares_within_0.3_eV_of_the_valence_band_top_percent": {"O 2p": 98, "the rest": 2}, "shares_within_0.3_eV_of_the_conduction_band_bottom_percent": {"Al 3p": 5, "O 2p": 3, "Si 3p": 1, "the rest": 91}, "shares_of_the_highest_filled_state_percent": {"O 2p": 98, "the rest": 1}, "shares_of_the_lowest_empty_state_percent": {"Al 3p": 1, "O 2p": 1, "the rest": 97}}, "structure": {"cell": {"a": 5.572, "b": 7.126, "c": 7.851, "alpha": 74, "beta": 89.97, "gamma": 78.88}, "sites": [["Al", "2i", 0.042, 0.3246, 0.296], ["Al", "2i", 0.1405, 0.9004, 0.3864], ["Al", "2i", 0.3357, 0.1115, 0.083], ["Al", "2i", 0.4504, 0.7028, 0.6988], ["Si", "2i", 0.2065, 0.7037, 0.065], ["Si", "2i", 0.3106, 0.2912, 0.6684], ["O", "2i", 0.0344, 0.2911, 0.0533], ["O", "2i", 0.0711, 0.2823, 0.5547], ["O", "2i", 0.1392, 0.8785, 0.6307], ["O", "2i", 0.1669, 0.8914, 0.1524], ["O", "2i", 0.2558, 0.4983, 0.2309], ["O", "2i", 0.2555, 0.501, 0.7249], ["O", "2i", 0.3192, 0.1224, 0.3151], ["O", "2i", 0.3711, 0.1094, 0.8532], ["O", "2i", 0.4353, 0.7167, 0.9354], ["O", "2i", 0.4549, 0.7249, 0.4546]], "relaxed_in": "r²SCAN", "starting_structure": "a measured one from the Crystallography Open Database"}, "ground_state": {"method": "r²SCAN", "program": "our DFT code", "energy_above_hull_meV_per_atom": 0, "magnetic_order": "none"}, "notes_on_the_results": {"notes": ["The rest of the states lies in shells that aren't named, such as most elements' outer s, or in no orbital, as between the atoms. At the conduction-band bottom it is so large that the named shells are a poor description."]}, "run_times": {"this_property": ["Our DFT code, r²SCAN single point with density of states (32 atoms, 80 k-points, 720-point k-mesh for the density of states): 1.7 min on 16 vCPUs (Intel Xeon)."]}}